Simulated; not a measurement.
{"series": "Ions by the loss of Cl from CClX3, in the gas", "what_changes": "the ligand X", "about": "These values are gathered from the members' own records, and the series may have further members that aren't given here. A pair of members is compared in the methods that have both. The methods disagree on it if two put it in opposite orders, each by more than any stated margin, and it's otherwise too close to tell if one is within that margin. Signs are counted likewise. A percentage is null where the mean size is within the margin. Agreement between methods doesn't show that they're right.", "quantities": [{"quantity": "the threshold at 0 K of dissociative attachment, with the electron on what is lost, in eV", "methods_and_checks": ["A threshold is the least energy that an electron has to bring for the parts at rest, with no barrier or resonance calculated, and a negative one means that the step gives out energy. Single points in PySCF, in a triple-zeta basis with diffuse functions (quadruple zeta for CCSD(T)), on ωB97X-D3(BJ) structures, with a shared spin–orbit shift and, unless the value is vertical, zero-point energy. A member may never have been made. Each ion has the lowest form that any start reached. Other isomers weren't searched for, and may lie lower. Thresholds of attachment aren't checked against measurements."], "members": [{"member": "e⁻ + CH3Cl → CH3 + Cl⁻ (X = H)", "ωB97M-V": 0.0, "PBE0-D3(BJ)": 0.02, "r²SCAN-D4": -0.18, "B2GP-PLYP-D3(BJ)": -0.07, "CCSD(T)": -0.03}, {"member": "e⁻ + CF3Cl → CF3 + Cl⁻ (X = F)", "ωB97M-V": 0.19, "PBE0-D3(BJ)": 0.1, "r²SCAN-D4": 0.01, "B2GP-PLYP-D3(BJ)": 0.04, "CCSD(T)": 0.16}, {"member": "e⁻ + CClBr3 → CBr3 + Cl⁻ (X = Br)", "ωB97M-V": -0.64, "PBE0-D3(BJ)": -0.72, "r²SCAN-D4": -0.85, "B2GP-PLYP-D3(BJ)": -0.67, "CCSD(T)": -0.63}, {"member": "e⁻ + CClI3 → CI3 + Cl⁻ (X = I)", "ωB97M-V": -0.74, "PBE0-D3(BJ)": -0.81, "r²SCAN-D4": -0.97, "B2GP-PLYP-D3(BJ)": -0.74, "CCSD(T)": -0.77}], "agreement": {"margin": 0.05, "all methods": {"on_each_member's_sign": {"agree": 2, "disagree": 0, "too_close_to_tell": 2}, "on_each_pair's_order": {"agree": 6, "disagree": 0}}, "PBE0-D3(BJ) against ωB97M-V": {"on_each_member's_sign": {"agree": 3, "disagree": 0, "too_close_to_tell": 1}, "on_each_pair's_order": {"agree": 6, "disagree": 0}, "mean_difference": -0.055, "mean_absolute_difference_as_percent_of_the_mean_size": 16.6, "mean_absolute_difference_in_changes_between_members_as_percent_of_their_mean_size": 9.9}, "r²SCAN-D4 against ωB97M-V": {"on_each_member's_sign": {"agree": 2, "disagree": 0, "too_close_to_tell": 2}, "on_each_pair's_order": {"agree": 6, "disagree": 0}, "mean_difference": -0.2, "mean_absolute_difference_as_percent_of_the_mean_size": 51.0, "mean_absolute_difference_in_changes_between_members_as_percent_of_their_mean_size": 5.2}, "B2GP-PLYP-D3(BJ) against ωB97M-V": {"on_each_member's_sign": {"agree": 2, "disagree": 0, "too_close_to_tell": 2}, "on_each_pair's_order": {"agree": 6, "disagree": 0}, "mean_difference": -0.0625, "mean_absolute_difference_as_percent_of_the_mean_size": 15.9, "mean_absolute_difference_in_changes_between_members_as_percent_of_their_mean_size": 14.3}, "CCSD(T) against ωB97M-V": {"on_each_member's_sign": {"agree": 3, "disagree": 0, "too_close_to_tell": 1}, "on_each_pair's_order": {"agree": 6, "disagree": 0}, "mean_difference": -0.02, "mean_absolute_difference_as_percent_of_the_mean_size": 6.4, "mean_absolute_difference_in_changes_between_members_as_percent_of_their_mean_size": 3.5}}}, {"quantity": "the threshold at 0 K of dissociative ionisation, in eV", "methods_and_checks": ["A threshold is the least energy that an electron has to bring for the parts at rest, with no barrier or resonance calculated, and a negative one means that the step gives out energy. Single points in PySCF, in a triple-zeta basis with diffuse functions (quadruple zeta for CCSD(T)), on ωB97X-D3(BJ) structures, with a shared spin–orbit shift and, unless the value is vertical, zero-point energy. A member may never have been made. Each ion has the lowest form that any start reached. Other isomers weren't searched for, and may lie lower. The check that follows covers only the members that are marked as within it. On 16 measured thresholds of dissociative ionisation (of halomethanes, three hydrides and three carbonyls), ωB97M-V is off by a mean of 0.25 eV (2.1%), which passes the limit of 3% that was set beforehand, as do its trends."], "members": [{"member": "e⁻ + CH3Cl → CH3⁺ + Cl + 2 e⁻ (X = H)", "note": "It's within the check.", "ωB97M-V": 13.32, "PBE0-D3(BJ)": 13.53, "r²SCAN-D4": 13.54, "B2GP-PLYP-D3(BJ)": 13.21, "CCSD(T)": 13.3}, {"member": "e⁻ + CF3Cl → CF3⁺ + Cl + 2 e⁻ (X = F)", "note": "It's within the check.", "ωB97M-V": 12.68, "PBE0-D3(BJ)": 12.7, "r²SCAN-D4": 12.7, "B2GP-PLYP-D3(BJ)": 12.62, "CCSD(T)": 12.71}, {"member": "e⁻ + CClBr3 → CBr3⁺ + Cl + 2 e⁻ (X = Br)", "note": "It's within the check.", "ωB97M-V": 10.73, "PBE0-D3(BJ)": 10.62, "r²SCAN-D4": 10.51, "B2GP-PLYP-D3(BJ)": 10.58, "CCSD(T)": 10.72}, {"member": "e⁻ + CClI3 → CI3⁺ + Cl + 2 e⁻ (X = I)", "note": "It's within the check.", "ωB97M-V": 10.38, "PBE0-D3(BJ)": 10.2, "r²SCAN-D4": 10.03, "B2GP-PLYP-D3(BJ)": 10.12, "CCSD(T)": 10.21}], "agreement": {"margin": 0.05, "all methods": {"on_each_member's_sign": {"agree": 4, "disagree": 0}, "on_each_pair's_order": {"agree": 6, "disagree": 0}}, "PBE0-D3(BJ) against ωB97M-V": {"on_each_member's_sign": {"agree": 4, "disagree": 0}, "on_each_pair's_order": {"agree": 6, "disagree": 0}, "mean_difference": -0.015, "mean_absolute_difference_as_percent_of_the_mean_size": 1.1, "mean_absolute_difference_in_changes_between_members_as_percent_of_their_mean_size": 12.1}, "r²SCAN-D4 against ωB97M-V": {"on_each_member's_sign": {"agree": 4, "disagree": 0}, "on_each_pair's_order": {"agree": 6, "disagree": 0}, "mean_difference": -0.0825, "mean_absolute_difference_as_percent_of_the_mean_size": 1.7, "mean_absolute_difference_in_changes_between_members_as_percent_of_their_mean_size": 18.1}, "B2GP-PLYP-D3(BJ) against ωB97M-V": {"on_each_member's_sign": {"agree": 4, "disagree": 0}, "on_each_pair's_order": {"agree": 6, "disagree": 0}, "mean_difference": -0.145, "mean_absolute_difference_as_percent_of_the_mean_size": 1.2, "mean_absolute_difference_in_changes_between_members_as_percent_of_their_mean_size": 5.9}, "CCSD(T) against ωB97M-V": {"on_each_member's_sign": {"agree": 4, "disagree": 0}, "on_each_pair's_order": {"agree": 6, "disagree": 0}, "mean_difference": -0.0425, "mean_absolute_difference_as_percent_of_the_mean_size": 0.5, "mean_absolute_difference_in_changes_between_members_as_percent_of_their_mean_size": 5.7}}}, {"quantity": "the threshold at 0 K of dissociative attachment, with the electron on what remains, in eV", "methods_and_checks": ["A threshold is the least energy that an electron has to bring for the parts at rest, with no barrier or resonance calculated, and a negative one means that the step gives out energy. Single points in PySCF, in a triple-zeta basis with diffuse functions (quadruple zeta for CCSD(T)), on ωB97X-D3(BJ) structures, with a shared spin–orbit shift and, unless the value is vertical, zero-point energy. A member may never have been made. Each ion has the lowest form that any start reached. Other isomers weren't searched for, and may lie lower. Thresholds of attachment aren't checked against measurements."], "members": [{"member": "e⁻ + CH3Cl → CH3⁻ + Cl (X = H)", "ωB97M-V": 3.53, "PBE0-D3(BJ)": 3.61, "r²SCAN-D4": 3.52, "B2GP-PLYP-D3(BJ)": 3.48, "CCSD(T)": 3.44}, {"member": "e⁻ + CF3Cl → CF3⁻ + Cl (X = F)", "ωB97M-V": 1.94, "PBE0-D3(BJ)": 2.12, "r²SCAN-D4": 2.07, "B2GP-PLYP-D3(BJ)": 1.89, "CCSD(T)": 1.91}, {"member": "e⁻ + CClBr3 → CBr3⁻ + Cl (X = Br)", "ωB97M-V": 0.66, "PBE0-D3(BJ)": 0.64, "r²SCAN-D4": 0.46, "B2GP-PLYP-D3(BJ)": 0.58, "CCSD(T)": 0.51}, {"member": "e⁻ + CClI3 → CI3⁻ + Cl (X = I)", "ωB97M-V": 0.47, "PBE0-D3(BJ)": 0.39, "r²SCAN-D4": 0.19, "B2GP-PLYP-D3(BJ)": 0.39, "CCSD(T)": 0.29}], "agreement": {"margin": 0.05, "all methods": {"on_each_member's_sign": {"agree": 4, "disagree": 0}, "on_each_pair's_order": {"agree": 6, "disagree": 0}}, "PBE0-D3(BJ) against ωB97M-V": {"on_each_member's_sign": {"agree": 4, "disagree": 0}, "on_each_pair's_order": {"agree": 6, "disagree": 0}, "mean_difference": 0.04, "mean_absolute_difference_as_percent_of_the_mean_size": 5.5, "mean_absolute_difference_in_changes_between_members_as_percent_of_their_mean_size": 8.4}, "r²SCAN-D4 against ωB97M-V": {"on_each_member's_sign": {"agree": 4, "disagree": 0}, "on_each_pair's_order": {"agree": 6, "disagree": 0}, "mean_difference": -0.09, "mean_absolute_difference_as_percent_of_the_mean_size": 9.4, "mean_absolute_difference_in_changes_between_members_as_percent_of_their_mean_size": 13.6}, "B2GP-PLYP-D3(BJ) against ωB97M-V": {"on_each_member's_sign": {"agree": 4, "disagree": 0}, "on_each_pair's_order": {"agree": 6, "disagree": 0}, "mean_difference": -0.065, "mean_absolute_difference_as_percent_of_the_mean_size": 3.9, "mean_absolute_difference_in_changes_between_members_as_percent_of_their_mean_size": 1.1}, "CCSD(T) against ωB97M-V": {"on_each_member's_sign": {"agree": 4, "disagree": 0}, "on_each_pair's_order": {"agree": 6, "disagree": 0}, "mean_difference": -0.112, "mean_absolute_difference_as_percent_of_the_mean_size": 6.8, "mean_absolute_difference_in_changes_between_members_as_percent_of_their_mean_size": 4.9}}}]}